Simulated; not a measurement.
{"formula": "AgIn4GaSe8", "space_group": "P-42m", "property": "electric field gradients and quadrupole couplings", "method": {"name": "r²SCAN+rVV10", "program": "dft", "known_error": "In our tests on 74 crystals, 83 quadrupole couplings of various elements lay typically 10% from the measured ones, and within 25% four times in five, though small ones can be far off."}, "notes": ["The gradients are for atoms at rest. Vzz is the tensor's principal value of largest size. A coupling is the size of eQVzz/h, for the isotope's tabulated quadrupole moment Q (Stone, IAEA, INDC(NDS)-0833, 2021). A site's number counts its element's sites in the structure's order.", "Spin–orbit coupling is left out, which can move the gradients at and beside In. In our tests it moved some heavy elements' by next to nothing, and Bi's in Bi₂Se₃ by over half.", "The remaining notes are on the crystal's structure and ground state.", "r²SCAN+rVV10 puts Cu's and Ag's filled d levels too high, so such a compound's gap is typically 0.6 to 1.1 eV too narrow, and can close."], "caution": "Some of these results are doubtful; see the notes after them.", "structure": {"cell": {"a": 5.795, "c": 11.533}, "sites": [["Ag", "1a", 0, 0, 0], ["In", "4m", 0, 0.5, 0.2522], ["Ga", "1b", 0.5, 0.5, 0.5], ["Se", "4n", 0.2401, 0.2401, 0.3986], ["Se", "4n", 0.2731, 0.2731, 0.8795]], "relaxed_in": "r²SCAN+rVV10", "starting_structure": "a calculated one, made by putting other elements into a structure from the Materials Project or the Crystallography Open Database and relaxing it with the learned potential PET-OMat"}, "values": {"sites": {"Ag": {"Vzz_1e21_V_per_m2": -0.9, "asymmetry": 0.0}, "In": {"Vzz_1e21_V_per_m2": -7.48, "asymmetry": 0.87, "isotope": "115In", "quadrupole_coupling_size_MHz": 140, "highest_NQR_line_MHz": 21.8}, "Ga": {"Vzz_1e21_V_per_m2": 1.72, "asymmetry": 0.0, "Vzz_axis": "along c", "isotope": "69Ga", "quadrupole_coupling_size_MHz": 7.1, "highest_NQR_line_MHz": 3.55}, "Se1": {"Vzz_1e21_V_per_m2": -16.0, "asymmetry": 0.51}, "Se2": {"Vzz_1e21_V_per_m2": -24.4, "asymmetry": 0.41}}}, "ground_state": {"method": "r²SCAN+rVV10", "program": "dft", "energy_above_hull_meV_per_atom": 11, "magnetic_order": "none"}, "notes_on_the_results": {"notes": ["By Löwdin's projections, Ga's p orbital along the axis of Vzz holds 0.56 electrons, and the two across it 0.58 each on average. These counts move charge from anions to cations, so they compare only between sites with like neighbours, and to about 0.03 electron. In our tests an imbalance of under 0.2 electron followed the gradient poorly.", "Where the asymmetry is near 1, Vzz's sign and axis say little."]}, "run_times": {"this_property": ["r²SCAN+rVV10 single point with electric field gradients (14 atoms, 100 k-points): 35 s on 4 vCPUs (AMD EPYC).", "r²SCAN+rVV10 single point (14 atoms, 100 k-points): 49 s on 4 vCPUs (AMD EPYC).", "Together these used 5.6 vCPU-minutes."]}}